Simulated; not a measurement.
{"formula": "C14H16BrNO4", "space_group": "P2_1", "property": "effective masses", "method": {"name": "r²SCAN+rVV10 without spin–orbit coupling or phonons, as the bare bands' conductivity masses, averaged over each edge's carriers at 300 K", "program": "The DFT code and BoltzTraP2 26.3.1", "known_error": "We have no test on crystals of molecules or on bands as narrow as its electrons', whose masses depend strongly on the functional, and whose real carriers often hop as small polarons."}, "notes": ["A carrier's mass is the harmonic mean over directions.", "The distance to the next band is the least at one k-point, among the states within 0.1 eV of the edge.", "A density-of-states mass gives the effective density of states at 300 K, and can lie under the conductivity mass where a band isn't parabolic.", "Values are capped at 50 mₑ. A heavier mass is only rough, and the interpolation's noise can make it far too light.", "Coordinates of k are in the reciprocal axes of the conventional cell.", "The remaining notes are on the crystal's structure and ground state.", "In a crystal of molecules, the gap in r²SCAN+rVV10 was typically 35 to 45% narrower than by G₀W₀ in our tests."], "caution": "The crystal's structure or ground state is in some doubt; see the notes after the results.", "structure": {"cell": {"a": 8.734, "b": 6.145, "c": 13.705, "beta": 110.5}, "sites": [["C", "2a", 0.0666, 0.083, 0.2891], ["C", "2a", 0.1185, 0.9025, 0.2483], ["C", "2a", 0.1368, 0.1303, 0.3943], ["C", "2a", 0.2417, 0.7714, 0.3142], ["C", "2a", 0.1944, 0.9043, 0.9466], ["C", "2a", 0.2588, 1, 0.4608], ["C", "2a", 0.2261, 0.2164, 0.0574], ["C", "2a", 0.2483, 0.4951, 0.186], ["C", "2a", 0.3115, 0.8208, 0.4202], ["C", "2a", 0.3047, 0.2298, 0.755], ["C", "2a", 0.3082, 0.2997, 0.1633], ["C", "2a", 0.3316, 0.7681, 0.9362], ["C", "2a", 0.3587, 0.4177, 0.7044], ["C", "2a", 0.4403, 0.1907, 0.2452], ["H", "2a", 0.0284, 0.6867, 0.7614], ["H", "2a", 0.0613, 0.8671, 0.1661], ["H", "2a", 0.0903, 0.8038, 0.9447], ["H", "2a", 0.1527, 0.5772, 0.124], ["H", "2a", 0.1531, 1.0302, 0.887], ["H", "2a", 0.1953, 0.1552, 0.6996], ["H", "2a", 0.3097, 0.0324, 0.5436], ["H", "2a", 0.2639, 0.542, 0.6757], ["H", "2a", 0.2756, 0.2861, 0.8221], ["H", "2a", 0.2916, 0.6824, 0.8618], ["H", "2a", 0.3703, 0.6462, 0.9979], ["H", "2a", 0.4042, 0.7157, 0.4723], ["H", "2a", 0.3876, 0.4938, 0.3342], ["H", "2a", 0.3942, 0.3686, 0.6387], ["H", "2a", 0.4004, 0.1064, 0.7813], ["H", "2a", 0.4363, 0.8694, 0.9404], ["O", "2a", 0.1364, 0.327, -0.0143], ["O", "2a", 0.255, 1.0053, 0.048], ["O", "2a", 0.4989, 0.513, 0.7835], ["O", "2a", 0.5012, 0.7608, 0.6648], ["N", "2a", 0.2992, 0.5848, 0.2802], ["Br", "2a", 0.0597, 0.3739, 0.4488]], "relaxed_in": "r²SCAN+rVV10", "starting_structure": "a measured one from the Crystallography Open Database"}, "values": {"electron_mass_mₑ": 12, "electron_masses_by_direction_mₑ": {"along b": 5.0, "along a": 20, "normal to the ab plane": "over 50"}, "electron_density_of_states_mass_mₑ": 7.9, "effective_density_of_conduction_states_at_300_K_per_cm3": 5.6e+20, "conduction_bottom_at": "zone-boundary point k = (0.5, 0, −0.5)", "distance_to_the_next_conduction_band_eV": 0.0, "hole_mass_mₑ": 3.0, "hole_masses_by_direction_mₑ": {"along b": 1.0, "at 4° from c": "over 50", "at 4° from the normal to the bc plane": "over 50"}, "hole_density_of_states_mass_mₑ": 5.4, "effective_density_of_valence_states_at_300_K_per_cm3": 3.2e+20, "valence_top_at": "zone-boundary point k = (0.5, 0, −0.5)", "distance_to_the_next_valence_band_eV": 0.13}, "ground_state": {"method": "r²SCAN+rVV10", "program": "dft", "energy_above_hull_meV_per_atom": 221, "magnetic_order": "none"}, "notes_on_the_results": {"notes": ["Electrons, whose edge lies at the zone-boundary point k = (0.5, 0, −0.5): 5.01 mₑ along b, 20.2 along a and 150 normal to the ab plane, with a harmonic mean of 11.7. Their density-of-states mass, with all bands and valleys, is 7.92 mₑ. At the edge's own wavevector, the next band lies 0.04 eV higher. Among the states within 0.1 eV of the edge, that vertical distance falls to zero.", "Holes, whose edge lies at the zone-boundary point k = (0.5, 0, −0.5): 1.01 mₑ along b, 110 at 4° from c and 1500 at 4° from the normal to the bc plane, with a harmonic mean of 2.99. Their density-of-states mass, with all bands and valleys, is 5.41 mₑ. At the edge's own wavevector, the next band lies 0.18 eV lower. Among the states within 0.1 eV of the edge, that vertical distance falls to about 0.13 eV.", "The remaining notes are on the crystal's structure and ground state.", "The crystal's relaxation moved far from the starting structure.", "Its volume ends 9% smaller than in the measured structure from which it began. The calculation leaves out thermal and zero-point expansion."]}, "run_times": {"this_property": ["r²SCAN+rVV10 single point with band energies, 5 runs (72 atoms, 18 k-points): from 26 s (bands at 30 k-points) to 4.8 min (bands at 320 k-points) on 16 vCPUs (Intel Xeon), summing to 13 min.", "BoltzTraP2, band interpolation and Boltzmann transport (72 atoms, 4 bands, 352 irreducible k-points): 2 s on 4 vCPUs (AMD EPYC).", "Together these used 3.5 vCPU-hours."]}}